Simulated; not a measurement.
{"formula": "K6MoBr12", "space_group": "R-3", "property": "relaxed structure and formation energy", "method": {"name": "r²SCAN+rVV10", "program": "dft"}, "notes": ["A learned potential took the relaxation's first steps, and DFT finished it. No distortion of lower symmetry was looked for, except any that an order of spins or orbitals brings, so the crystal may be unstable against one.", "The hull is built from a list of measured and predicted phases of these elements, in the same method. Most of those were relaxed by a learned potential and then loosely by DFT, which in a few left the potential's cell as it was.", "In our tests the cohesive energies of 22 transition metals missed by 0.4 eV per atom on average, and a compound carries its elements' errors in proportion.", "A label such as Br1 counts that element's sites, in the structure's order.", "The formation energy is relative to bcc K, bcc Mo and solid Br₂.", "Our list of phases has no other structure of this formula, so none was compared."], "caution": "Some of these results are doubtful; see the notes after them.", "values": {"formation_energy_eV_per_atom": -1.316, "energy_above_hull_meV_per_atom": 143, "cohesive_energy_eV_per_atom": 2.86, "band_gap_eV": 0.65, "gap_is_direct": true, "least_direct_gap_eV": 0.65, "density_g_per_cm3": 2.71, "volume_Å3_per_atom": 41.59, "magnetic_order": "none", "dimensions_of_bonding": 3, "is_polar": false, "nearest_neighbours_Å": {"Mo–Br": 2.48, "K–Br": 3.14}, "neighbours": {"K": "6 Br at 3.14 to 3.86 Å", "Mo": "6 Br at 2.48 Å [MoBr₆ octahedron]", "Br1": "4 K at 3.14 to 3.20 Å", "Br2": "1 Mo at 2.48 Å and 2 K at 3.46 and 3.86 Å"}, "lowest_mixture_of_other_formulas": [{"formula": "K2MoBr6", "space_group": "P4/mnc", "share_of_atoms": 0.474, "formation_energy_eV_per_atom": -1.3, "structure_is_from": "our own calculations"}, {"formula": "KBr", "space_group": "Fm-3m", "share_of_atoms": 0.316, "formation_energy_eV_per_atom": -1.979, "structure_is_from": "the Materials Project"}, {"formula": "KBr3", "space_group": "Pnma", "share_of_atoms": 0.21, "formation_energy_eV_per_atom": -1.036, "structure_is_by_analogy": true}], "energy_above_that_mixture_meV_per_atom": 143}, "structure": {"cell": {"a": 12.632, "c": 17.156}, "sites": [["K", "18f", 0.0143, 0.2598, 0.5968], ["Mo", "3a", 0, 0, 0], ["Br", "18f", 0.0111, 0.2545, 0.4115], ["Br", "18f", 0.0928, 0.9076, 0.9168]], "relaxed_in": "r²SCAN+rVV10", "before_relaxation": {"source": "a calculated one from the Alexandria database", "space_group": "R-3", "cell": {"a": 13.036, "c": 17.392}, "sites": [["K", "18f", 0.006, 0.2559, 0.5934], ["Mo", "3a", 0, 0, 0], ["Br", "18f", 0.0023, 0.2456, 0.4068], ["Br", "18f", 0.0832, 0.9023, 0.9175]]}}, "notes_on_the_results": {"notes": ["With a gap as narrow as this crystal's, r²SCAN+rVV10 can put the wrong valley lowest, as it does in Ge.", "No moments survive from a start with parallel spins.", "The band gap is direct, at the zone-boundary point k = (0, 0, 1.5). Here k is in the reciprocal axes of the conventional cell.", "At its size, the gap in r²SCAN+rVV10 is typically 20 to 40% too narrow, by our tests, and can be under half the real one."], "on_the_method": {"known_error": "On compounds with a large volume per atom in our tests, it missed measured formation enthalpies by 0.06 eV per atom and volumes by 1.7% on average. Its competing phases and elements may have used any of our builds. Put on one zero, their energies agreed within 0.13 meV per atom in nine of ten, but about one magnetic run in fifty ended in another state."}}, "run_times": {"relaxation_and_ground_state": ["The learned potential PET-MAD, first guess at the structure, which DFT may not use (19 atoms): 14 s on 4 vCPUs (AMD EPYC).", "r²SCAN+rVV10 single point, 2 runs (19 atoms): 16 s (4×4×4 k-mesh) and 19 s (3×3×3 k-mesh, spin-polarised) on 16 vCPUs (Intel Xeon).", "r²SCAN+rVV10 relaxation, 2 runs (19 atoms): 12 s (54 k-points, 2 steps) and 21 s (3×3×3 k-mesh, 7 steps) on 16 vCPUs (Intel Xeon).", "r²SCAN+rVV10 single point with band energies, 2 runs (19 atoms, 32 k-points): 15 s (bands at 15 k-points) and 24 s (bands at 52 k-points) on 16 vCPUs (Intel Xeon).", "Together these used 29 vCPU-minutes."]}}